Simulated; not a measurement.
{"formula": "Pt2S3", "space_group": "R-3m", "property": "optical response and colour of a metal", "method": {"name": "r²SCAN+rVV10", "program": "dft", "known_error": "In our tests on 21 metals, its reflectance near 633 nm missed the measured one by 4 percentage points in the median, but by 19 to 28 in copper, TiN and AuAl₂, and in an earlier test by 38 in VN."}, "notes": ["The spectrum is that of independent particles, without local fields or spin–orbit coupling. The free electrons' damping isn't calculated, but taken as 0.1 eV. The transitions between bands are smeared by 0.1 eV, and their lifetimes, which would smooth peaks and dips, are left out.", "A reflectance is a flat surface's at normal incidence, and the colour is that of its mirror reflection in daylight. They and ε are means over polarisations. The film is free-standing and has that mean ε, and the sunlight is AM1.5G. The sphere is far smaller than the wavelength, and a value for a range is a mean over photon energy. The dip is the lowest clear local minimum from 390 to 750 nm, and its place is only rough.", "Local fields would change ε most for light polarised perpendicular to its layers.", "The lowest plasmon is taken as the first energy at which ε₁ rises through zero with an ε₂ under 2, or under 5 if that zero is sharp. The strongest peak of energy loss can lie far higher."], "structure": {"cell": {"a": 3.572, "c": 48.858}, "sites": [["Pt", "6c", 0, 0, 0.0514], ["Pt", "6c", 0, 0, 0.149], ["S", "6c", 0, 0, 0.257], ["S", "6c", 0, 0, 0.36], ["S", "6c", 0, 0, 0.4611]], "relaxed_in": "r²SCAN+rVV10", "starting_structure": "a calculated one from the Open Quantum Materials Database"}, "values": {"unscreened_plasma_energy_of_free_electrons_eV": 2.74, "least_unscreened_plasma_energy_over_polarisations_eV": 0.64, "polarisation_of_plasmon_and_onset": "across c", "lowest_plasmon_eV": 5.29, "interband_onset_eV": null, "reflectance_percent": {"450 nm": 48, "550 nm": 50, "633 nm": 49, "650 nm": 48}, "permittivity_at_633_nm": {"ε1": 8.0, "ε2": 20}, "dip_in_reflectance": {"wavelength_nm": 720, "reflectance_percent": 46}, "interband_ε2": {"0.5 eV": 4.9, "0.75 eV": 18, "1 eV": 23, "1.25 eV": 29, "1.5 eV": 22, "2 eV": 19, "3 eV": 14, "5 eV": 4.7}, "colour_CIELAB": {"L*": 76, "a*": -2, "b*": 0, "C*": 2}, "sunlight_absorbed_by_an_opaque_piece_percent": 50, "daylight_through_a_10_nm_film_percent": 22, "width_of_hyperbolic_range_eV": 0.13, "absorption_of_a_small_sphere_in_water_um2_per_um3": {"400 to 700 nm": 13, "700 to 1350 nm": 4.6}, "mean_interband_ε2_from_800_to_2500_nm": 21}, "ground_state": {"method": "r²SCAN+rVV10", "program": "dft", "energy_above_hull_meV_per_atom": 77, "magnetic_order": "none"}, "notes_on_the_results": {"notes": ["The free electrons' plasma energy is 2.74 eV (3.3 across c and 0.6 along c). The plasmon is given for light polarised across c, where the crystal conducts best. That polarisation's ε₁ first rises through zero at 0.50 eV, but with an ε₂ of 15 that is too damped to count as a plasmon. The lowest zero that is sharp, or has little loss, is the plasmon at 5.29 eV. By axis, the lowest plasmons are: 5.29 eV (a zero at 0.50 eV is too damped) across c and none under 8 eV (a zero at 2.13 eV is too damped) along c.", "Up to 8 eV, the mean ε₂ of the transitions between bands has local peaks of 32 at 1.3 eV, 21 at 2.3 eV and 7.8 at 6.2 eV. For light polarised across c, the ε₂ of the transitions between bands is already over 1 at 0.3 eV, the lowest energy that is looked at, so no onset is given. A clear window, in which it stays under 1 just above the plasmon, is looked for only where the plasmon lies under 5 eV.", "At 633 nm, depending on the polarisation, it reflects 47% across c and 54% along c, a contrast of 7 points.", "Between 0.5 and 5 eV, a small sphere of it in water absorbs with its most prominent peak at 4.65 eV, where its cross-section for each volume is 71 μm² per μm³ and ε is −2.7 + 6.2i for the polarisation that absorbs most. The sphere's plasmon needs ε₁ near −3.5 and a small ε₂.", "From 0.3 eV, the lowest energy that is looked at, to 0.43 eV the crystal is hyperbolic: ε₁ is negative for one polarisation and positive for another, and in both larger in size than ε₂. The loss matters least at 0.32 eV, where ε is −65 + 34i across c and 20 + 2.1i along c. Its upper end is set by the negative ε₁, and just beyond it ε is −15 + 16i across c."]}, "run_times": {"this_property": ["r²SCAN+rVV10 single point with independent-particle optics (10 atoms, 361 k-points, 128 bands, k·p interpolation between the k-points): 73 s on 4 vCPUs (AMD EPYC)."]}}